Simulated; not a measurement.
{"formula": "KTl2PrI6", "space_group": "R3", "property": "relaxed structure and formation energy", "method": {"name": "r²SCAN+rVV10", "program": "our DFT code"}, "notes": ["A learned potential took the relaxation's first steps, and DFT finished it. No distortion of lower symmetry was looked for, except any that an order of spins or orbitals brings, so the crystal may be unstable against one.", "The values with spin–orbit coupling rest on a further run, with no atom moved. All the others leave it out. In our tests on six compounds, our DFT code and VASP differed by 0.01 eV per atom on average in the coupling's effect on the formation energy.", "The hull is built from a list of measured and predicted phases of these elements, in the same method. Most of those were relaxed by a learned potential and then loosely by DFT, which in a few left the potential's cell as it was.", "A label such as Tl1 counts that element's sites, in the structure's order.", "Our list of phases has no other structure of this formula, so none was compared.", "Pr is calculated as trivalent, with its 4f electrons held in the core, so their moment and levels are left out. Its PAW file is pslibrary's, regenerated with an added f projector that was set by agreement with VASP.", "Holding 4f in the core leaves false steps in formation energy from one lanthanide to the next. The energy above the hull mostly cancels these steps. A frozen 4f shell overstates the lanthanides' contraction. In our r²SCAN tests against measured cells, insulators' volumes were typically 2% too large with Pr or Nd and 1 to 2% too small with Dy to Tm, against 0.5% too large with Y, La or Lu.", "The gap in r²SCAN+rVV10 is usually too narrow, but the 4f levels that are left out, above all Pr's and Tb's, can really lie inside a wide gap, and make the real one narrower still.", "With spin–orbit coupling a gap in r²SCAN+rVV10 is usually too narrow, so it needn't be nearer the real one than the gap without.", "Its values with spin–orbit coupling are our DFT code's without it, plus the changes that VASP finds in r²SCAN, since our DFT code can't add it with our PAW files that hold 4f electrons in the core."], "values": {"formation_energy_eV_per_atom": -1.249, "energy_above_hull_meV_per_atom": 69, "band_gap_eV": 3.2, "gap_is_direct": false, "least_direct_gap_eV": 3.26, "density_g_per_cm3": 4.81, "volume_Å3_per_atom": 46.6, "magnetic_order_without_4f_moments": "none", "formation_energy_with_spin_orbit_eV_per_atom": -1.208, "band_gap_with_spin_orbit_eV": 3.03, "least_direct_gap_with_spin_orbit_eV": 3.08, "dimensions_of_bonding": 3, "is_polar": true, "nearest_neighbours_Å": {"Pr–I": 3.13, "K–I": 3.4, "Tl–I": 3.44}, "neighbours": {"K": "6 I (3 at 3.40 and 3 at 3.50 Å) [KI₆ octahedron, angles 82 to 105°]", "Tl1": "6 I (3 at 3.44 and 3 at 3.52 Å) [TlI₆ octahedron, angles 76 to 103°]", "Tl2": "6 I (3 at 3.49 and 3 at 3.50 Å) [TlI₆ octahedron, angles 75 to 112°]", "Pr": "6 I (3 at 3.13 and 3 at 3.16 Å) [PrI₆ octahedron, angles 85 to 95°]", "I1": "1 Pr at 3.16 Å, 1 K at 3.40 Å and 2 Tl at 3.44 and 3.50 Å", "I2": "1 Pr at 3.13 Å, 2 Tl at 3.49 and 3.52 Å and 1 K at 3.50 Å"}, "lowest_mixture_of_other_formulas": [{"formula": "Tl2PrI5", "space_group": "Pnma", "share_of_atoms": 0.8, "formation_energy_eV_per_atom": -1.224, "structure_is_from": "Alexandria"}, {"formula": "KI", "space_group": "Fm-3m", "share_of_atoms": 0.2, "formation_energy_eV_per_atom": -1.693, "structure_is_from": "the Materials Project"}], "energy_above_that_mixture_meV_per_atom": 69}, "structure": {"cell": {"a": 8.661, "c": 21.521}, "sites": [["K", "3a", 0, 0, 0], ["Tl", "3a", 0, 0, 0.2031], ["Tl", "3a", 0, 0, 0.7194], ["Pr", "3a", 0, 0, 0.5124], ["I", "9b", -0.0002, 0.7148, 0.6038], ["I", "9b", 0.0555, 0.3415, 0.1007]], "relaxed_in": "r²SCAN+rVV10", "before_relaxation": {"source": "a calculated one from the Alexandria database", "space_group": "R3", "cell": {"a": 8.705, "c": 22.885}, "sites": [["K", "3a", 0, 0, 0], ["Tl", "3a", 0, 0, 0.1963], ["Tl", "3a", 0, 0, 0.7046], ["Pr", "3a", 0, 0, 0.5078], ["I", "9b", 0.0053, 0.7171, 0.5944], ["I", "9b", 0.0494, 0.3447, 0.1004]]}}, "notes_on_the_results": {"notes": ["Through its 6 I, Tl1 shares edges with 3 Pr, and corners with 6 Tl (Tl–I–Tl 116 to 133°). Through its 6 I, Tl2 shares a face with 1 Pr, and corners with 6 Tl (Tl–I–Tl 116 to 133°) and 3 Pr. Through its 6 I, Pr shares a face with 1 Tl, edges with 3 Tl, and corners with 3 Tl. That count leaves out K.", "The formation energy is relative to bcc K, hcp Tl, double hcp Pr and solid I₂.", "No moments survive from a start with parallel spins.", "The band gap is indirect, from Γ to the zone-boundary point k = (0.5, 0, 0.5). The least direct gap lies at Γ. Here k is in the reciprocal axes of the conventional cell.", "In VASP's r²SCAN, the gap with spin–orbit coupling is 3.06 eV, against 3.24 eV without it. Its band edges weren't searched for again with spin–orbit coupling, so its gap with that may be too wide."], "on_the_method": {"known_error": "On compounds with a large volume per atom in our tests, it missed measured formation enthalpies by 0.06 eV per atom and volumes by 1.7% on average. Its competing phases and elements may have used any of our builds. Put on one zero, their energies agreed within 0.13 meV per atom in nine of ten, but about one magnetic run in fifty ended in another state."}}, "run_times": {"relaxation_and_ground_state": ["The learned potential PET-OMat, first guess at the structure, which DFT may not use (10 atoms): 7 s on 4 vCPUs (Intel Xeon).", "Our DFT code, r²SCAN+rVV10 single point (10 atoms, 25 k-points, spin-polarised): 37 s on 4 vCPUs (Intel Xeon).", "Our DFT code, r²SCAN+rVV10 relaxation, 2 runs (10 atoms): 6 s (98 k-points, 2 steps) and 19 s (25 k-points, 7 steps) on 16 vCPUs.", "Our DFT code, r²SCAN+rVV10 single point with band energies (10 atoms, 3×3×3 k-mesh, bands at 44 k-points): 6 s on 16 vCPUs (AMD EPYC).", "Our DFT code, r²SCAN+rVV10 single point with band energies (10 atoms, 3×3×3 k-mesh, bands at 25 k-points): 40 s on 4 vCPUs (Intel Xeon)."]}}